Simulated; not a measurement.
{"material": "Pt2Si3", "space_group": "P6_3/mmc (194)", "method": "Plane-wave PAW DFT in our DFT code, on a perfect, fully ordered crystal, which may really be disordered, or stable only at another pressure or temperature. The main method, r²SCAN, relaxed it at 0 K within its space group, and searched its primitive cell for a lower electronic or magnetic state. Its Fermi surface is in r²SCAN, PBEsol, LAK (the meta-GGA of Lebeda, Aschebrock and Kümmel), HSE06 and r²SCAN with spin–orbit coupling, all from that structure and any moments, with no further search. Spin–orbit coupling is left out unless it's named. The interpolated bands were cut into sheets at a row of energies, for a thermal mean at 295 K, and Chambers's formula was summed over the electrons' semiclassical orbits on them, without magnetic breakdown. Except in any section on phonons, the scattering isn't calculated. Every state is assumed to have either the same mean free path λ or the same relaxation time, whose size then cancels from the weak-field Hall coefficient. In r²SCAN, PBEsol, LAK, HSE06 and r²SCAN with spin–orbit coupling the sheets are the program's coarser ones, since the run with the usual ones failed. The Hall tensors for assumed scattering in r²SCAN, PBEsol, LAK, HSE06 and r²SCAN with spin–orbit coupling, at 295 K, and any bands' parts of them, come instead from further runs, in which our own code summed the weak-field limit of Chambers's formula over the sheets' triangles, with no orbits. Those sheets were cut at the usual accuracy, though in r²SCAN, PBEsol, LAK, HSE06 and r²SCAN with spin–orbit coupling without the program's optional refinement.", "definitions": "The Hall tensor R is that of E = (R B) × J, and is negative for electrons. Its mean is a third of its trace. The Hall density is 1/|eR|, from that mean, and counts the carriers only for a single round pocket. ρλ is the resistivity times an equal path, and its mean is that of the mean conductivity. The Hall mobility is the size of the mean R over the mean resistivity, so in an anisotropic metal it mixes directions. It's left out where the anisotropy is extreme, or puts it above the mobility for every choice of axes. The ballistic conductance is per area of the named plane. x lies along a, y in the plane of a and b, and z at right angles to both.", "tests": "Our tests, as shares of a Hall tensor's largest component (or of 0.5e-10 m³/C, if that is more), for assumed scattering: in the main method, finer meshes and sheets moved about 4,000 metals' tensors at 0 K by a median 0.3%, about one in 100 by over 10%, and the worst by 56%. Our own sum over the triangles stands in for the orbits where the usual sheets failed, where ρλ differs over tenfold between directions, or where the tensors at 0 and 295 K lie very far apart. In PBEsol, VASP with BoltzTraP2 repeated 131 cells of up to 8 atoms within a median 2.5% for equal paths and 5% for equal times, though a tenth were over about 20% off, and the worst 73%. The finer settings moved the mean transverse magnetoresistance at 100 T nm by a median 0.3% of itself and up to 20%, where it's over 0.001%. HSE06's k-mesh is twice as coarse as the others', and neither it nor the phonons' meshes were tested.", "lab_check": "Our Hall coefficients missed their lab check, which was fixed beforehand for equal paths. In 15 nonmagnetic compounds at room temperature, two of them silicides and none an aluminide, the main method's differed from the measured ones by a median 59%, with one sign wrong, and 5 of 14 elements' signs were wrong too. For equal times the compounds' differed by 57%, with no sign wrong. With the phonons' own scattering they differed by 39%, with no sign wrong, in the 14 that gave a value. Most of the measurements are of films or were read off figures, and three doubtful ones were left out. Other studies of three of our worst misses, which we looked for only afterwards, differ from those used by up to tenfold and lie nearer to ours, so these figures may overstate our errors up to twofold.", "series": ["The Pt–Si system: Hall coefficients"], "with_the_phonons'_scattering": "Its phonons weren't calculated, so its stability is unchecked too.", "Hall_coefficient_at_295_K_for_assumed_scattering_1e-10_m3_C": {"r²SCAN": {"equal_mean_free_paths": {"field along a": 2.35, "field along c": 0.291, "mean": 1.66}, "equal_relaxation_times": {"field along a": 3.67, "field along c": 1.4, "mean": 2.91}}, "PBEsol": {"equal_mean_free_paths": {"field along a": 2.26, "field along c": 0.204, "mean": 1.58}, "equal_relaxation_times": {"field along a": 3.68, "field along c": 1.4, "mean": 2.92}}, "LAK": {"equal_mean_free_paths": {"field along a": 2.39, "field along c": 0.312, "mean": 1.7}, "equal_relaxation_times": {"field along a": 3.75, "field along c": 1.44, "mean": 2.98}}, "HSE06": {"equal_mean_free_paths": {"field along a": 2.32, "field along c": 0.281, "mean": 1.64}, "equal_relaxation_times": {"field along a": 3.49, "field along c": 1.27, "mean": 2.75}}, "r²SCAN with spin–orbit coupling": {"equal_mean_free_paths": {"field along a": 2.54, "field along c": 0.208, "mean": 1.76}, "equal_relaxation_times": {"field along a": 3.79, "field along c": 1.05, "mean": 2.87}}}, "its_mean_for_equal_paths": {"sign": "All 5 methods with a value have it positive, though they share that assumption.", "range_across_methods_1e-10_m3_C": 0.18, "as_percent_of_their_mean_size": 11.0}, "from_that_mean": {"r²SCAN": {"sign": "as of holes", "Hall_density_1e22_per_cm3": 3.76, "Hall_density_per_atom": 0.598, "Hall_mobility_for_each_nm_of_path_cm2_V_s": 1.25}, "PBEsol": {"sign": "as of holes", "Hall_density_1e22_per_cm3": 3.96, "Hall_density_per_atom": 0.63, "Hall_mobility_for_each_nm_of_path_cm2_V_s": 1.2}, "LAK": {"sign": "as of holes", "Hall_density_1e22_per_cm3": 3.68, "Hall_density_per_atom": 0.585, "Hall_mobility_for_each_nm_of_path_cm2_V_s": 1.26}, "HSE06": {"sign": "as of holes", "Hall_density_1e22_per_cm3": 3.8, "Hall_density_per_atom": 0.605, "Hall_mobility_for_each_nm_of_path_cm2_V_s": 1.24}, "r²SCAN with spin–orbit coupling": {"sign": "as of holes", "Hall_density_1e22_per_cm3": 3.55, "Hall_density_per_atom": 0.564, "Hall_mobility_for_each_nm_of_path_cm2_V_s": 1.26}}, "by_band_in_r²SCAN_for_equal_paths": {"about": "The bands near the Fermi level, upwards in energy, but for those with next to no part. Two that a screw axis sticks together on a face of the zone count as one.", "bands": [{"percent_of_the_conductivity": 3.2, "part_of_the_mean_Hall_coefficient_1e-10_m3_C": 0.664}, {"percent_of_the_conductivity": 21.0, "part_of_the_mean_Hall_coefficient_1e-10_m3_C": 0.964}, {"percent_of_the_conductivity": 28.9, "part_of_the_mean_Hall_coefficient_1e-10_m3_C": 0.652}, {"percent_of_the_conductivity": 46.9, "part_of_the_mean_Hall_coefficient_1e-10_m3_C": -0.619}]}, "magnetoresistance": {"about": "The rise of the resistivity in a field, in % and to no finer than 0.001, for equal paths. It depends only on the field times the path. A mean is over fields and currents along x, y and z. These values have no lab check.", "transverse_mean": {"r²SCAN": {"100 T nm": 1.4, "1000 T nm": 33.0}, "PBEsol": {"100 T nm": 1.5, "1000 T nm": 32.0}, "LAK": {"100 T nm": 1.4, "1000 T nm": 32.0}, "HSE06": {"100 T nm": 1.3, "1000 T nm": 32.0}, "r²SCAN with spin–orbit coupling": {"100 T nm": 1.8, "1000 T nm": 52.0}}, "longitudinal_mean": {"r²SCAN": {"100 T nm": 0.42, "1000 T nm": 8.4}, "PBEsol": {"100 T nm": 0.57, "1000 T nm": 9.9}, "LAK": {"100 T nm": 0.39, "1000 T nm": 7.7}, "HSE06": {"100 T nm": 0.41, "1000 T nm": 8.1}, "r²SCAN with spin–orbit coupling": {"100 T nm": 0.31, "1000 T nm": 7.3}}, "in_r²SCAN_at_100_T_nm": {"field along x": {"current along x": 0.24, "current along y": 0.27, "current along z": 3.5}, "field along y": {"current along x": 0.27, "current along y": 0.24, "current along z": 3.4}, "field along z": {"current along x": 0.4, "current along y": 0.4, "current along z": 0.79}}}, "Fermi_surface": {"r²SCAN": {"rho_lambda_1e-16_ohm_m2": {"along a": 11.6, "along c": 18.6, "mean": 13.3}, "mean_speed_1e5_m_s": 9.93, "ballistic_conductance_1e15_S_m2": {"(0001)": 0.488, "(10-10)": 0.619, "(11-20)": 0.617, "(10-11)": 0.608}}, "PBEsol": {"rho_lambda_1e-16_ohm_m2": {"along a": 11.5, "along c": 18.5, "mean": 13.2}, "mean_speed_1e5_m_s": 9.07, "ballistic_conductance_1e15_S_m2": {"(0001)": 0.493, "(10-10)": 0.624, "(11-20)": 0.623, "(10-11)": 0.613}}, "LAK": {"rho_lambda_1e-16_ohm_m2": {"along a": 11.7, "along c": 18.9, "mean": 13.4}, "mean_speed_1e5_m_s": 10.1, "ballistic_conductance_1e15_S_m2": {"(0001)": 0.477, "(10-10)": 0.611, "(11-20)": 0.608, "(10-11)": 0.6}}, "HSE06": {"rho_lambda_1e-16_ohm_m2": {"along a": 11.6, "along c": 18.5, "mean": 13.2}, "mean_speed_1e5_m_s": 11.2, "ballistic_conductance_1e15_S_m2": {"(0001)": 0.492, "(10-10)": 0.622, "(11-20)": 0.619, "(10-11)": 0.611}}, "r²SCAN with spin–orbit coupling": {"rho_lambda_1e-16_ohm_m2": {"along a": 11.6, "along c": 23.0, "mean": 13.9}, "mean_speed_1e5_m_s": 9.15, "ballistic_conductance_1e15_S_m2": {"(0001)": 0.413, "(10-10)": 0.605, "(11-20)": 0.603, "(10-11)": 0.592}}}, "at_0_K": {"Hall_coefficient_1e-10_m3_C": {"r²SCAN": {"equal_mean_free_paths": {"field along a": 2.35, "field along c": 0.288, "mean": 1.67}, "equal_relaxation_times": {"field along a": 3.69, "field along c": 1.4, "mean": 2.92}}}, "largest_change_of_a_component_with_finer_meshes_and_sheets_in_r²SCAN": {"equal_mean_free_paths": {"1e-10_m3_C": 0.007, "percent_of_the_largest_component": 0.3}, "equal_relaxation_times": {"1e-10_m3_C": 0.008, "percent_of_the_largest_component": 0.2}}}, "copper_calculated_likewise": {"Hall_coefficient_at_295_K_1e-10_m3_C": {"with_the_phonons'_scattering": {"r²SCAN": -0.399, "PBEsol": -0.389, "RPBE": -0.477}, "equal_mean_free_paths": {"r²SCAN": -0.357, "PBEsol": -0.358, "LAK": -0.35, "HSE06": -0.375}, "equal_relaxation_times": {"r²SCAN": -0.452, "PBEsol": -0.453, "LAK": -0.444, "HSE06": -0.472}}, "transverse_magnetoresistance_at_100_T_nm_percent": {"r²SCAN": 0.027, "PBEsol": 0.027, "LAK": 0.027, "HSE06": 0.028}}, "structure_in_r²SCAN": {"conventional_cell": {"lengths_A": [3.9092, 3.9092, 12.022], "angles_deg": [90.0, 90.0, 120.0]}, "primitive_vectors_A": [[3.9092, 0.0, 0.0], [-1.9546, 3.3855, 0.0], [0.0, 0.0, 12.022]], "fractional_sites": [["Pt", 0.3333, 0.6667, 0.137], ["Pt", 0.6667, 0.3333, 0.637], ["Pt", 0.6667, 0.3333, 0.863], ["Pt", 0.3333, 0.6667, 0.363], ["Si", 0.0, 0.0, 0.25], ["Si", 0.0, 0.0, 0.75], ["Si", 0.3333, 0.6667, 0.5644], ["Si", 0.6667, 0.3333, 0.0644], ["Si", 0.6667, 0.3333, 0.4356], ["Si", 0.3333, 0.6667, 0.9356]]}, "run_times": ["r²SCAN relaxation of the crystal, with a search for lower electronic states, in our DFT code (10 atoms): 92 s on 32 vCPUs (AMD EPYC).", "r²SCAN Fermi sheets at 295 K, with their orbits in a magnetic field, in our DFT code, in which at least one calculation stopped for want of memory: 64 s on 16 vCPUs (Intel Xeon).", "r²SCAN Fermi sheets at 295 K, with their orbits in a magnetic field, in our DFT code (10 atoms): 42 s on 16 vCPUs (AMD EPYC).", "r²SCAN Fermi sheets at 0 K, with their orbits in a magnetic field, in our DFT code, 2 runs (10 atoms): 27 to 118 s each on 16 vCPUs (AMD EPYC, Intel Xeon).", "PBEsol Fermi sheets at 295 K, with their orbits in a magnetic field, in our DFT code, in which at least one calculation stopped for want of memory: 53 s on 16 vCPUs (AMD EPYC).", "PBEsol Fermi sheets at 295 K, with their orbits in a magnetic field, in our DFT code (10 atoms): 58 s on 16 vCPUs (Intel Xeon).", "LAK Fermi sheets at 295 K, with their orbits in a magnetic field, in our DFT code, in which at least one calculation stopped for want of memory: 122 s on 16 vCPUs (Intel Xeon).", "LAK Fermi sheets at 295 K, with their orbits in a magnetic field, in our DFT code (10 atoms): 38 s on 16 vCPUs (Intel Xeon).", "Fermi sheets and their orbits in our DFT code, with no result as it ran out of memory: 218 s on 16 vCPUs (Intel Xeon).", "HSE06 Fermi sheets at 295 K, with their orbits in a magnetic field, in our DFT code (10 atoms): 31 s on 16 vCPUs (AMD EPYC).", "r²SCAN with spin–orbit coupling Fermi sheets at 295 K, with their orbits in a magnetic field, in our DFT code, in which at least one calculation stopped for want of memory: 177 s on 16 vCPUs (Intel Xeon).", "r²SCAN with spin–orbit coupling Fermi sheets at 295 K, with their orbits in a magnetic field, in our DFT code (10 atoms): 55 s on 16 vCPUs (AMD EPYC).", "r²SCAN Fermi sheets at 295 K, for the sum over their triangles, in our DFT code (10 atoms): 38 s on 16 vCPUs (AMD EPYC).", "PBEsol Fermi sheets at 295 K, for the sum over their triangles, in our DFT code (10 atoms): 33 s on 16 vCPUs (AMD EPYC).", "LAK Fermi sheets at 295 K, for the sum over their triangles, in our DFT code (10 atoms): 29 s on 16 vCPUs (AMD EPYC).", "HSE06 Fermi sheets at 295 K, for the sum over their triangles, in our DFT code (10 atoms): 47 s on 16 vCPUs (AMD EPYC).", "r²SCAN with spin–orbit coupling Fermi sheets at 295 K, for the sum over their triangles, in our DFT code (10 atoms): 190 s on 16 vCPUs (Intel Xeon)."]}